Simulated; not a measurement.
{"formula": "TmFe4Si2", "space_group": "Pnnm", "property": "orbital make-up of the electronic states", "method": {"name": "r²SCAN, with Löwdin's projections of the states", "program": "our DFT code", "known_error": "In our tests on 61 crystals, our DFT code and VASP agreed within 0.05 eV on a centre and 1 point on a share nine times in ten, but another choice of orbitals often changes a share by 10 to 60% of itself, and typically moves a centre by 0.1 eV, or by 0.3 for an early metal's d and 0.7 for a metal's p."}, "notes": ["Our DFT code projects the states on free atoms' orbitals, made orthogonal by Löwdin's method, and our own script averages over energy, so counts and shares are approximate.", "A shell's centre is the mean energy of the middle 80% of its filled states, over all its element's atoms, and its marks are the means around their 10% and 90% points. Its count includes its share of the bonds, so a formally empty shell has one too.", "Energies are from the Fermi level, and states are counted down to −12 eV, or −17 for Tm 5d and Si 3p. A shell may have gaps between its marks, so its centre is a mean and needn't be a level. Weight in a distant band can pull a mark far out, and the centre too.", "Densities of states are of both spins, and are converged to about 5%, except beside narrow peaks and in dips. Those at the Fermi level are averaged over about 0.1 eV, so beside a steep edge they take in its tail.", "The rest of the states lies in shells that aren't named, such as most elements' outer s, or in no orbital, as between the atoms. Most metals' empty p shells aren't projected on, so their neighbours' counts and shares take in part of that weight.", "The d shell of Tm is wide enough to take in part of the neighbours' states, so its weight in the filled states and at the Fermi level can be too high.", "The remaining notes are on the crystal's structure and ground state.", "Tm is calculated as trivalent, with its 4f electrons held in the core, so their moment and levels are left out. Its PAW file is pslibrary's, regenerated with an added f projector that was set by agreement with VASP.", "r²SCAN puts the magnetic metals Cr, Fe and Co too low in energy beside many of their compounds, so one that has been made can seem unstable, most of all where that element is among its competing phases.", "r²SCAN can give a metal moments that are too large, or that the real one lacks, and can choose the wrong order."], "caution": "The crystal's structure or ground state is in some doubt; see the notes after the results.", "structure": {"cell": {"a": 6.478, "b": 7.535, "c": 3.992}, "sites": [["Tm", "2a", 0, 0, 0], ["Fe", "4g", 0.1467, 0.3762, 0], ["Fe", "4g", 0.4402, 0.1524, 0], ["Si", "4g", 0.2477, 0.6842, 0]], "relaxed_in": "r²SCAN", "starting_structure": "a calculated one from the Materials Project"}, "values": {"filled_shells": {"Tm 5d": {"electrons_per_atom": 2.5, "centre_eV": -2.84, "lower_mark_eV": -7.8, "upper_mark_eV": -0.5}, "Fe 3d": {"electrons_per_atom": 6.8, "centre_eV": -2.47, "lower_mark_eV": -4.5, "upper_mark_eV": -0.8}, "Si 3p": {"electrons_per_atom": 3.2, "centre_eV": -3.66, "lower_mark_eV": -5.7, "upper_mark_eV": -1.1}}, "states_at_the_fermi_level_per_eV_per_atom": 0.41, "mean_states_per_eV_per_atom_in_ranges_from_the_fermi_level": {"−1.5 to 0 eV": 0.95, "−0.3 to 0 eV": 0.48, "0 to 0.3 eV": 0.44, "0 to 1.5 eV": 0.56}, "shares_at_the_fermi_level_percent": {"Fe 3d": 57, "Si 3p": 20, "Tm 5d": 14, "the rest": 9}, "states_at_the_fermi_level_per_eV_per_atom_of_its_element": {"Tm 5d": 0.41, "Fe 3d": 0.41, "Si 3p": 0.29}}, "ground_state": {"method": "r²SCAN", "program": "our DFT code", "energy_above_hull_meV_per_atom": 12, "magnetic_order_without_4f_moments": "ferromagnetic", "kind_of_order_is_decided_in_this_method": false}, "notes_on_the_results": {"notes": ["Within 1.5 eV of the Fermi level the density of states, per eV and atom and averaged over about 0.1 eV, is highest (1.40) at −1.05 eV. It stays above half of that from −2.33 to −0.58 eV, which reaches beyond those 1.5 eV. Within 1.5 eV of the Fermi level it is lowest (0.40) at +0.05 eV.", "The remaining notes are on the crystal's structure and ground state.", "The crystal's relaxation began in space group P4_2/mnm with 14 atoms in the primitive cell, and didn't keep that symmetry.", "The magnetic order is undecided, since the lowest states are too close to rank with confidence."]}, "run_times": {"this_property": ["Our DFT code, r²SCAN single point with density of states (14 atoms, 270 k-points, 1,530-point k-mesh for the density of states, spin-polarised): 79 s on 16 vCPUs (AMD EPYC)."]}}